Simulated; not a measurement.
{"formula": "RbK2PdF6", "space_group": "P2_1/c", "property": "orbital make-up of the electronic states", "method": {"name": "r²SCAN, with Löwdin's projections of the states", "program": "our DFT code", "known_error": "In our tests on 61 crystals, our DFT code and VASP agreed within 0.05 eV on a centre and 1 point on a share nine times in ten, but another choice of orbitals often changes a share by 10 to 60% of itself, and typically moves a centre by 0.1 eV, or by 0.3 for an early metal's d and 0.7 for a metal's p."}, "notes": ["Our DFT code projects the states on free atoms' orbitals, made orthogonal by Löwdin's method, and our own script averages over energy, so counts and shares are approximate.", "A shell's centre is the mean energy of the middle 80% of its filled states, over all its element's atoms, and its marks are the means around their 10% and 90% points. Its count includes its share of the bonds, so a formally empty shell has one too.", "What a shell has below the lowest energy that is counted, as in the 2s bands of N, O and F, is left out, so its count can be short.", "Energies are from the valence-band top, and states are counted down to −12 eV, or −17 for Rb 4p and K 3p. A shell may have gaps between its marks, so its centre is a mean and needn't be a level. Weight in a distant band can pull a mark far out, and the centre too.", "The shares of the highest filled and the lowest empty state are means over any states that are degenerate with them. Those within 0.3 eV can differ, since a flatter band nearby can outweigh that state.", "The rest of the states lies in shells that aren't named, such as most elements' outer s, or in no orbital, as between the atoms. Most metals' empty p shells aren't projected on, so their neighbours' counts and shares take in part of that weight.", "These states are calculated without spin–orbit coupling, which would split Rb 4p.", "The remaining notes are on the crystal's structure and ground state.", "r²SCAN can choose the wrong magnetic order, or give one to a crystal that really has none."], "caution": "The crystal's structure or ground state is in some doubt; see the notes after the results.", "values": {"filled_shells": {"Rb 4p": {"electrons_per_atom": 6.0, "centre_eV": -9.42, "lower_mark_eV": -9.5, "upper_mark_eV": -8.9}, "K 3p": {"electrons_per_atom": 6.0, "centre_eV": -12.05, "lower_mark_eV": -12.1, "upper_mark_eV": -12.0}, "Pd 4d": {"electrons_per_atom": 7.9, "centre_eV": -3.12, "lower_mark_eV": -6.0, "upper_mark_eV": -0.9}, "F 2p": {"electrons_per_atom": 5.7, "centre_eV": -3.63, "lower_mark_eV": -5.4, "upper_mark_eV": -2.1}}, "shares_within_0.3_eV_of_the_valence_band_top_percent": {"Pd 4d": 49, "F 2p": 47, "the rest": 4}, "shares_within_0.3_eV_of_the_conduction_band_bottom_percent": {"Pd 4d": 55, "F 2p": 40, "the rest": 5}, "shares_of_the_highest_filled_state_percent": {"Pd 4d": 48, "F 2p": 48, "the rest": 4}, "shares_of_the_lowest_empty_state_percent": {"Pd 4d": 55, "F 2p": 39, "the rest": 6}, "other_spins_edge_below_the_valence_band_top_eV": 1.17, "other_spins_edge_above_the_conduction_band_bottom_eV": 0.54, "top_and_bottom_have_opposite_spins": false}, "structure": {"cell": {"a": 6.254, "b": 6.344, "c": 10.679, "beta": 121.3}, "sites": [["Rb", "2a", 0, 0, 0], ["K", "4e", 0.2754, 0.0572, 0.7588], ["Pd", "2d", 0.5, 0, 0.5], ["F", "4e", 0.1591, 0.0558, 0.2879], ["F", "4e", 0.321, 0.6766, 0.0664], ["F", "4e", 0.4142, 0.246, 0.073]], "relaxed_in": "r²SCAN", "starting_structure": "a calculated one from the Alexandria database"}, "ground_state": {"method": "r²SCAN", "program": "our DFT code", "energy_above_hull_meV_per_atom": 31, "magnetic_order": "ferromagnetic", "kind_of_order_is_decided_in_this_method": false}, "notes_on_the_results": {"notes": ["The highest energy at which Rb 4p holds most of the states is −9.30 eV, and the next band begins 2.70 eV above that. The highest energy at which K 3p holds most of the states is −11.95 eV, and the next band begins 2.40 eV above that.", "The remaining notes are on the crystal's structure and ground state.", "The magnetic order is undecided, since the lowest states are too close to rank with confidence.", "Without a U, the gap in r²SCAN of a compound with moments on an open d shell can be several times too narrow."]}, "run_times": {"this_property": ["Our DFT code, r²SCAN single point with density of states (20 atoms, 48 k-points, 486-point k-mesh for the density of states, spin-polarised): 1.9 min on 16 vCPUs (Intel Xeon)."]}}